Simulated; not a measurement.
{"formula": "Fe2PdO5", "space_group": "C2/c", "property": "Bader charges", "method": {"name": "r²SCAN+U (U = 2.5 eV on Fe), with Bader's analysis of the density", "program": "our DFT code", "known_error": "In our tests on over 100 crystals, our DFT code's and VASP's mean charges of an element differed by 0.01 e in the median, and by about 0.3 e at most, in perchlorates, where our DFT code's match a calculation with all the electrons."}, "notes": ["Sites are numbered by element in the order of the structure's list, and are given only where an element's atoms differ by 0.05 e or more.", "A Bader charge is not an oxidation state: in a salt it's usually smaller, and in an alloy it also counts how the atoms share the space.", "Our own script averages the atoms' charges, and gives any maximum of the density on a bond between two like atoms of a non-metal or metalloid to those atoms.", "The remaining notes are on the crystal's structure and ground state.", "In our tests on oxides, the gap in r²SCAN with a U missed measured ones by 0.5 eV on average, and was about as often too wide as too narrow.", "r²SCAN+U can choose the wrong magnetic order, or give one to a crystal that really has none."], "values": {"mean_charges_e": {"Fe": 1.92, "Pd": 1.53, "O": -1.07}, "charges_of_unlike_sites_e": {"O1": -0.98, "O2": -1.12, "O3": -1.08}, "mean_basin_volumes_Å3": {"Fe": 7.8, "Pd": 10.9, "O": 11.7}}, "structure": {"cell": {"a": 10.196, "b": 5.107, "c": 6.991, "beta": 111.29}, "sites": [["Fe", "8f", 0.1363, 0.4888, 0.2291], ["Pd", "4a", 0, 0, 0], ["O", "4e", 0, 0.8035, 0.25], ["O", "8f", 0.0824, 0.3408, 0.4529], ["O", "8f", 0.1876, 0.1559, 0.151]], "relaxed_in": "r²SCAN+U (U = 2.5 eV on Fe)", "starting_structure": "a calculated one from the Open Quantum Materials Database"}, "ground_state": {"method": "r²SCAN+U", "program": "our DFT code", "energy_above_hull_meV_per_atom": 4, "magnetic_order": "antiferromagnetic"}, "run_times": {"this_property": ["Our DFT code, r²SCAN+U single point with Bader charges (32 atoms, 120 k-points, spin-polarised): 75 s on 16 vCPUs (AMD EPYC)."]}}